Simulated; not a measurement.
{"formula": "NiTa2O6", "space_group": "Pbcn", "property": "Bader charges", "method": {"name": "r²SCAN+U (U = 2.4 eV on Ni), with Bader's analysis of the density", "program": "our DFT code", "known_error": "In our tests on over 100 crystals, our DFT code's and VASP's mean charges of an element differed by 0.01 e in the median, and by about 0.3 e at most, in perchlorates, where our DFT code's match a calculation with all the electrons."}, "notes": ["Sites are numbered by element in the order of the structure's list, and are given only where an element's atoms differ by 0.05 e or more.", "A Bader charge is not an oxidation state: in a salt it's usually smaller, and in an alloy it also counts how the atoms share the space.", "Our own script averages the atoms' charges, and gives any maximum of the density on a bond between two like atoms of a non-metal or metalloid to those atoms.", "The values leave out spin–orbit coupling.", "The remaining notes are on the crystal's structure and ground state.", "In our tests on oxides of divalent Mn or Ni, the gap in r²SCAN with a U was mostly too narrow, by up to 1.8 eV.", "r²SCAN+U can choose the wrong magnetic order, or give one to a crystal that really has none."], "caution": "The crystal's structure or ground state is in some doubt; see the notes after the results.", "structure": {"cell": {"a": 14.073, "b": 5.7, "c": 5.033}, "sites": [["Ni", "4c", 0, 0.1522, 0.25], ["Ta", "8d", 0.1591, 0.3227, 0.7529], ["O", "8d", 0.0788, 0.1151, 0.9106], ["O", "8d", 0.0951, 0.394, 0.4236], ["O", "8d", 0.2441, 0.3755, 0.0789]], "relaxed_in": "r²SCAN+U (U = 2.4 eV on Ni)", "starting_structure": "a guess, made by putting other elements into a known structure and scaling its cell"}, "values": {"mean_charges_e": {"Ni": 1.42, "Ta": 3.0, "O": -1.24}, "charges_of_unlike_sites_e": {"O1": -1.17, "O2": -1.23, "O3": -1.3}, "mean_basin_volumes_Å3": {"Ni": 8.8, "Ta": 9.3, "O": 12.3}}, "ground_state": {"method": "r²SCAN+U", "program": "our DFT code", "energy_above_hull_meV_per_atom": 0, "magnetic_order": "ferromagnetic", "kind_of_order_is_decided_in_this_method": false}, "notes_on_the_results": {"notes": ["The remaining notes are on the crystal's structure and ground state.", "The magnetic order is undecided, since the lowest states are too close to rank with confidence.", "The gap depends on the order: in r²SCAN+U and on the same k-points, another state, with opposed spins and no net moment, has a gap that is 0.09 eV wider."]}, "run_times": {"this_property": ["Our DFT code, r²SCAN+U single point with Bader charges (36 atoms, 100 k-points, spin-polarised): 75 s on 16 vCPUs (AMD EPYC)."]}}